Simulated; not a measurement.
{"formula": "CdSe", "space_group": "P6_3mc", "property": "point defect", "of": {"defect": "F on Se's site", "site": ["Se", "2b", "1/3", "2/3", 0.4379]}, "method": {"name": "HSE06 supercell at one k-point, with the atoms held where r²SCAN+rVV10 left them after a search in PBEsol, and corrected for its size", "program": "VASP 6.6.1, with our DFT code for the band gap and the permittivities, and pydefect 0.10.1 for the correction", "known_error": "Twenty donors' levels were 0.13 eV from measured ones on average, but the eight deeper than 0.1 eV were 0.3 off and the worst 1.2."}, "notes": ["Charges from +1 to −1 were calculated, in a supercell of 56 atoms whose images lie 11.4 Å apart. There, at one mean-value k-point, away from Γ, VASP relaxed eleven defect structures with PBEsol, and then, with r²SCAN+rVV10, the best at each charge that the defect held. A relaxation stops, often at its first step in the second functional, once it is predicted to gain under 4 meV more in the first or 8 meV in the second, and that gain is counted. One that runs out of steps may have up to 50 meV left. The size correction (after Kumagai and Oba) uses a static permittivity of 9.7 to 9.9 by axis. Of two sites it is on the one that is lowest at a charge of +1, by 0.05 eV in PBEsol. Its other charges were started only there, and on another site its levels may differ.", "Only the nearest neighbours are listed, so longer bonds may be left out.", "A shallow level's depth isn't the hybrid's own, since the model takes its mass and permittivity from the study in r²SCAN.", "The remaining notes are on the crystal's structure and ground state.", "A crystal with this formula and space group has been made, but this one began from another, predicted structure, and needn't have the same arrangement of atoms."], "caution": "The crystal's structure or ground state is in some doubt; see the notes after the results.", "values": {"host_band_gap_eV": 1.55, "stable_charges": [1, 0], "transition_levels": [{"charges": "+1/0", "above_valence_band_eV": 1.54, "below_conduction_band_eV": 0.02, "kind": "shallow donor"}]}, "structure": {"cell": {"a": 4.316, "c": 14.081}, "sites": [["Cd", "2a", 0, 0, 0], ["Cd", "2b", "1/3", "2/3", 0.2501], ["Se", "2a", 0, 0, 0.1877], ["Se", "2b", "1/3", "2/3", 0.4379]], "relaxed_in": "r²SCAN+rVV10", "starting_structure": "a calculated one from the Open Quantum Materials Database"}, "ground_state": {"method": "r²SCAN+rVV10", "program": "our DFT code", "energy_above_hull_meV_per_atom": 0, "magnetic_order": "none"}, "notes_on_the_results": {"notes": ["VASP then ran HSE06 on three of the defect's structures and on the perfect cell, with the atoms held. Those are the states that were stable in r²SCAN or might become so, and the hybrid hasn't tested any other charge. The valence-band top is the perfect cell's highest level, moved by r²SCAN's step from its k-point to the true top, and the gap of 1.6 eV is HSE06's by our DFT code.", "As the Fermi level rises through the gap, the defect's charge goes from +1 to 0. (+1/0) is shallow: no deeper state of its electron was found, and a hydrogen-like model with a calculated band mass of 0.11 free-electron masses binds it by roughly 0.016 eV. No negative state was found to be stable in the gap (though the crossing (+1/−1) lies only 0.29 eV inside the conduction band).", "Counting from the valence-band top, the study from r²SCAN+rVV10's energies, in the same gap, has (+1/0) shallow, about 0.016 eV from the conduction-band bottom by a hydrogen-like model.", "At a charge of +1, it has 3 Cd at 2.35 to 2.38 Å, where Se had 4 Cd at 2.64 Å (of which 1 Cd is now 3.79 Å away), and lies 0.6 Å off the site.", "The remaining notes are on the crystal's structure and ground state.", "At its size, the gap in r²SCAN+rVV10 is typically 20 to 40% too narrow, by our tests, and can be under half the real one."]}, "run_times": {"this_property": ["Our DFT code, r²SCAN single point, 2 runs (8 atoms): 8 s (54 k-points) and 14 s (243 k-points) on 4 vCPUs (AMD EPYC).", "Our DFT code, r²SCAN single point with band energies, 3 runs (8 atoms): from 9 s (54 k-points, bands at 3 k-points) to 13 s (54 k-points, bands at 46 k-points) on 4 vCPUs (AMD EPYC), summing to 34 s.", "Our DFT code, HSE06 single point (8 atoms, 98 k-points): 45 s on 16 vCPUs (AMD EPYC).", "Our DFT code, r²SCAN DFPT Γ-point phonons, permittivity and Born charges with their ground state (8 atoms, 147 k-points, 400-point k-mesh for the density and further k-points of its own for the field's response): 86 s on 16 vCPUs (AMD EPYC).", "pydefect, finite-size charge corrections, 12 runs: 2 to 3 s each on 4 vCPUs, summing to 26 s.", "Its runs, timed or not, include those on the perfect crystal, and the semilocal search for the defect's structures."]}}